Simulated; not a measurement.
{"formula": "Ba4Ag3Ga", "space_group": "Pmm2", "property": "relaxed structure and formation energy", "method": {"name": "r²SCAN", "program": "dft", "known_error": "On alloys and other crystals with few anions or none in our tests, it missed measured formation enthalpies by 0.05 eV per atom and volumes by 1.5% on average. Its competing phases and elements may have used any of our builds. Put on one zero, their energies agreed within 0.13 meV per atom in nine of ten, but about one magnetic run in fifty ended in another state."}, "notes": ["A learned potential took the relaxation's first steps, and DFT finished it. No distortion of lower symmetry was looked for, except any that an order of spins or orbitals brings, so the crystal may be unstable against one.", "The hull is built from a list of measured and predicted phases of these elements, in the same method. Most of those were relaxed by a learned potential and then loosely by DFT, which in a few left the potential's cell as it was.", "In our tests the cohesive energies of 22 transition metals missed by 0.4 eV per atom on average, and a compound carries its elements' errors in proportion.", "The states at the Fermi level are averaged over about 0.1 eV.", "A label such as Ba1 counts that element's sites, in the structure's order.", "The formation energy is relative to bcc Ba, fcc Ag and α-Ga.", "Our list of phases has no other structure of this formula, so none was compared."], "values": {"formation_energy_eV_per_atom": -0.288, "energy_above_hull_meV_per_atom": 34, "cohesive_energy_eV_per_atom": 2.74, "band_gap_eV": 0.0, "states_at_fermi_level_per_eV_per_atom": 0.65, "unenhanced_sommerfeld_coefficient_mJ_per_K2_per_mol_of_atoms": 1.54, "density_g_per_cm3": 5.41, "volume_Å3_per_atom": 36.19, "magnetic_order": "none", "dimensions_of_bonding": 3, "is_polar": true, "nearest_neighbours_Å": {"Ag–Ga": 2.86, "Ag–Ag": 2.93, "Ba–Ag": 3.36, "Ba–Ga": 3.41}, "neighbours": {"Ba1": "3 Ag (2 at 3.36 and 1 at 3.67 Å), 4 Ga at 3.56 Å and 6 Ba (2 at 4.22 and 4 at 4.36 Å)", "Ba2": "2 Ga at 3.41 Å, 5 Ag (4 at 3.58 and 1 at 3.68 Å) and 6 Ba (2 at 4.22 and 4 at 4.40 Å)", "Ba3": "7 Ag (2 at 3.43, 4 at 3.55 and 1 at 3.79 Å) and 6 Ba (2 at 4.26 and 4 at 4.40 Å)", "Ba4": "6 Ag (2 at 3.47 and 4 at 3.57 Å), 1 Ga at 3.66 Å and 6 Ba (2 at 4.26 and 4 at 4.36 Å)", "Ag1 and Ag2": "2 Ag at 2.93 Å (116° apart) and 7 Ba at 3.43 to 3.68 Å", "Ag3": "2 Ga at 2.86 Å (121° apart) and 7 Ba (2 at 3.36, 4 at 3.58 and 1 at 3.79 Å)", "Ga": "2 Ag at 2.86 Å (121° apart) and 7 Ba (2 at 3.41, 4 at 3.56 and 1 at 3.66 Å)"}, "lowest_mixture_of_other_formulas": [{"formula": "BaAg", "space_group": "Pnma", "share_of_atoms": 0.75, "formation_energy_eV_per_atom": -0.267, "structure_is_from": "the Materials Project"}, {"formula": "Ba8Ga7", "space_group": "P2_13", "share_of_atoms": 0.144, "formation_energy_eV_per_atom": -0.468, "structure_is_from": "the Materials Project"}, {"formula": "Ba5Ga6", "space_group": "P6_3/mcm", "share_of_atoms": 0.106, "formation_energy_eV_per_atom": -0.515, "structure_is_from": "the Materials Project"}], "energy_above_that_mixture_meV_per_atom": 34}, "structure": {"cell": {"a": 4.735, "b": 4.963, "c": 12.321}, "sites": [["Ba", "1a", 0, 0, 0], ["Ba", "1b", 0, 0.5, 0.2775], ["Ba", "1c", 0.5, 0, 0.501], ["Ba", "1d", 0.5, 0.5, 0.7818], ["Ag", "1a", 0, 0, 0.7024], ["Ag", "1b", 0, 0.5, 0.5758], ["Ag", "1c", 0.5, 0, 0.1932], ["Ga", "1d", 0.5, 0.5, 0.0785]], "relaxed_in": "r²SCAN", "before_relaxation": {"source": "a calculated one from the Alexandria database", "space_group": "Pmm2", "cell": {"a": 4.766, "b": 4.966, "c": 12.455}, "sites": [["Ba", "1a", 0, 0, 0], ["Ba", "1b", 0, 0.5, 0.2771], ["Ba", "1c", 0.5, 0, 0.4997], ["Ba", "1d", 0.5, 0.5, 0.7818], ["Ag", "1a", 0, 0, 0.7043], ["Ag", "1b", 0, 0.5, 0.5729], ["Ag", "1c", 0.5, 0, 0.1965], ["Ga", "1d", 0.5, 0.5, 0.0768]]}}, "notes_on_the_results": {"notes": ["The relaxed crystal is itself among the listed phases, one from Alexandria.", "No lower state came from starting with parallel spins."]}, "run_times": {"relaxation_and_ground_state": ["The learned potential PET-MAD, first guess at the structure, which DFT may not use (8 atoms): 17 s on 4 vCPUs (AMD EPYC).", "r²SCAN single point, 4 runs (8 atoms): from 8 s (100 k-points, light settings) to 37 s (32 k-points, spin-polarised) on 4 vCPUs (AMD EPYC), summing to 90 s.", "r²SCAN relaxation, 2 runs (8 atoms, 6 steps): 18 s (128 k-points) and 31 s (294 k-points) on 16 vCPUs (AMD EPYC).", "r²SCAN single point with band energies (8 atoms, 168 k-points, bands at 158 k-points): 19 s on 16 vCPUs (AMD EPYC).", "Together these used 25 vCPU-minutes."]}}